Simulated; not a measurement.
{"formula": "Sr2BiAmO6", "space_group": "P2_1/c", "property": "Bader charges", "method": {"name": "r²SCAN, with Bader's analysis of the density", "program": "our DFT code", "known_error": "In our tests on over 100 crystals, our DFT code's and VASP's mean charges of an element differed by 0.01 e in the median, and by about 0.3 e at most, in perchlorates, where our DFT code's match a calculation with all the electrons."}, "notes": ["A Bader charge is not an oxidation state: in a salt it's usually smaller, and in an alloy it also counts how the atoms share the space.", "Our own script averages the atoms' charges, and gives any maximum of the density on a bond between two like atoms of a non-metal or metalloid to those atoms.", "The values leave out spin–orbit coupling.", "The remaining notes are on the crystal's structure and ground state.", "Nearly all the compounds of Am from which the hull is built are copies of like elements' compounds, so a missing competing phase is likelier than usual.", "A partly filled 5f shell has several states in r²SCAN, and a calculation can end in one that is up to 0.1 eV per atom above the lowest, with another gap and another ranking of the magnetic orders. In our tests against measurement, r²SCAN bound trivalent americium too weakly, by about 0.8 eV for each Am atom, and tetravalent by 0.4. So it can make americium divalent where it really isn't.", "The ground state's moments on americium are the spins alone, without the orbital moments that spin–orbit coupling brings. In trivalent americium, the usual kind, the orbital moment cancels the spin, so americium may really have no moment.", "r²SCAN puts the filled 5f levels of americium too high and the empty ones too low, so the real gap may be much wider than r²SCAN's, as it was by 1.5 to 2 eV in our tests of three dioxides.", "With spin–orbit coupling a gap in r²SCAN is usually too narrow, so it needn't be nearer the real one than the gap without.", "r²SCAN can choose the wrong magnetic order, or give one to a crystal that really has none."], "caution": "The crystal's structure or ground state is in some doubt; see the notes after the results.", "values": {"mean_charges_e": {"Sr": 1.62, "Bi": 1.98, "Am": 2.36, "O": -1.27}, "mean_basin_volumes_Å3": {"Sr": 17.1, "Bi": 16.9, "Am": 14.7, "O": 15.1}}, "structure": {"cell": {"a": 5.972, "b": 6.147, "c": 10.403, "beta": 125}, "sites": [["Sr", "4e", 0.2356, 0.0495, 0.7489], ["Bi", "2a", 0, 0, 0], ["Am", "2d", 0.5, 0, 0.5], ["O", "4e", 0.1593, 0.1935, 0.4478], ["O", "4e", 0.2497, 0.7133, 0.4407], ["O", "4e", 0.366, 0.0428, 0.2604]], "relaxed_in": "r²SCAN", "starting_structure": "a guess, made by putting other elements into another crystal's structure, with its cell estimated from like compounds, by learned potentials and a fit to DFT's volumes"}, "ground_state": {"method": "r²SCAN", "program": "our DFT code", "energy_above_hull_meV_per_atom": 0, "magnetic_order": "antiferromagnetic"}, "notes_on_the_results": {"notes": ["The remaining notes are on the crystal's structure and ground state.", "The ground state's band edges weren't searched for again with spin–orbit coupling, so its gap with that may be too wide."]}, "run_times": {"this_property": ["Our DFT code, r²SCAN single point with Bader charges (40 atoms, 60 k-points, spin-polarised): 82 s on 16 vCPUs (Intel Xeon)."]}}